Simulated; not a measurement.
{"film": "Ni", "face": "Ni(111)", "precursor": "Ni(EtCp)2", "co_reactants": ["H2O"], "abbreviations": {"EtCpH": "1-ethylcyclopentadiene, C7H10", "EtCp": "ethylcyclopentadienyl, C7H9"}, "about": "A calculated cycle of thermal atomic layer deposition (ALD), in growth on one face of the film itself, so it says nothing of nucleation on another material. Its values are calculated, and use a measurement only where they say so. The precursor and the process may never have been tried, and volatility wasn't calculated. * marks an adsorbed species, (g) a gas and (s) a solid. Formulas show which atoms are joined, and no multiple bonds.", "caveat": "In rev-vdW-DF2's tests of this slab with Cl, CO and an adatom, a finer k-mesh than the energies' moved an energy of adsorption by up to 0.01 eV (0.8%), a wider cell (where the site was the same) by 0.007 eV (0.4%), and more held layers by 0.01 eV (0.6%), where the percentages are of those energies' mean size. r²SCAN+rVV10 makes the clean slab a stronger magnet than rev-vdW-DF2 does (0.81 μB an atom against 0.65), and can stand apart on it: counted from CH₄ and H₂, it puts a C atom 0.48 eV higher, against at most 0.13 on the pure metals without spin.", "series": ["Thermal ALD on Ni(111) with H2O, in which the metal's precursor changes", "Thermal ALD on Ni(111) from Ni(EtCp)2, in which the co-reactant changes", "Thermal ALD from Ni(EtCp)2 and H2O, in which the film or its face changes"], "conditions": "Ni(EtCp)2 at 10 Pa for 2 s, then H2O at 100 Pa for 10 s, each followed by 5 s in vacuum.", "method": {"slab": "The slab was cut from the crystal at rev-vdW-DF2's lattice (a = 3.497 Å), and is 6.1 Å thick, with its lowest 50% of atoms held. It's a magnet in rev-vdW-DF2, with up to 0.7 μB on an atom, and the learned potentials that proposed its structures take no spin.", "dft": "Plane-wave PAW DFT in our DFT code. Each adsorbed fragment and each step was calculated alone on a slab about 11 to 14 Å wide. Learned potentials proposed poses and paths, and rev-vdW-DF2 gave the structures and the adsorbates' harmonic vibrations. r²SCAN+rVV10, optB88-vdW and RPBE are single points on those. optB88-vdW is close kin to rev-vdW-DF2, so their agreement shows little. RPBE has no dispersion, and can leave a molecule unbound on those structures, which acts as a false barrier to its landing, so its kinetics means little for bulky precursors.", "network": "The steps were listed by rule: the loss of each ligand, the scissions of small fragments, chosen transfers of H and of ligands, and the ways to volatile products. A step outside that list may be faster. A metal complex or silane that any of our cycles doses is taken only in the pose in which it lands, even where a step makes it on the face. Some have a form that is lower by 0.2 to about 2 eV, so such a step can be far too slow. A larger ligand breaks down only by the one or two routes that a rough search with the learned potential PET-MAD found easiest, and takes H in one order. That choice matters: for one Ru precursor, adding other cycles' carbon fragments cut the growth 7 to 600 times, and the precursor's own deposition thousands of times.", "rates": "Harmonic transition-state theory, on the adsorbates' own modes less a saddle's lowest, with those under 50 cm⁻¹ raised to that, and ideal gases with their full entropy. There's no tunnelling, and equivalent paths count once. Diffusion and a molecule's landing in its adsorbed state are assumed to have no barrier. An atom joins or leaves a solid, with no barrier, as a bare adatom. On a flat face a lone one usually lies well above the solid, so the last ligand may leave more easily at a real step or island. A metal atom can also do so with one of the face's O, as at a kink, and in a further run with one halogen. Either can give etching, which may or may not be real. Where DFT's layers of a compound film's own elements, or of Al or Zn, gather into islands, atoms also pass straight between those and the solids, which can speed etching as well as growth, though a step's values are a lone adatom's. Other atoms first have to leave theirs.", "simulation": "Our own mean-field rate equations, with 15 sites a nm² and nothing fitted to measurements, ran from the clean face for up to 100 cycles. Residues can go on building up for thousands, so even a growth that isn't marked as still changing may later fall, or stop. By-products never return, one with a metal, Si or B but no C or H leaves no faster than its vapour pressure in that functional allows (where it isn't also a reactant, and the calculated solids and 100 Pa of O2 can make it up; RPBE's is often many powers of ten above the others', and can give false etching), and the face keeps its structure. In a cycle, residues stay on top and block the face, and a solid that their chemical potentials favour is only noted. The precursor was also run by itself, on the steps that all its cycles on this face share, and once more with its metal's carbides, nitrides, oxides and phosphides free to grow and one atomic layer of the film within reach. Any carbon of its own can also become graphite, with no barrier, in a third such run, and in no other. In those three its own O, and its N except on a nitride, are crowded as its other fragments are. No other solid has a surface of its own, so the model can miss the growth of an oxide that ends a real window. The cycles ended sooner only where they repeated exactly, or were very slow to integrate. Any others are marked as still changing if their deposit varied by over 5% plus 0.005 atoms a nm² in the last 30, unless they swing. A swing's mean can depend on the time steps. Bare foreign adatoms that are under 1e-20 a site name no solid, unless the face also holds islands of them, or bare carbon chains.", "crowding": "A fragment's binding weakens as in DFT's layers of it, or of one with the same two or more atoms other than H, and steeply beyond the densest, which a small cell can make too sharp for a large ligand. Any other, and NH3, is raised by the layer's spreading pressure times its van der Waals footprint, and if it's volatile by at most its binding. Any attraction in DFT's layers is left out, unless single atoms gather into islands. A gas with a calculated vapour pressure counts as volatile above 1e-4 Pa, a sharp switch that can itself start or stop the growth. Only this cycle's own layers lend their curves, so another cycle on this face may crowd the same fragment differently. A molecule that may lie on top of the layer takes almost no room, so one that evaporates slowly can pile up past a layer. A metal complex's saddle is raised as its reactants are, and any other by the mean of its two sides. There are no hydrogen bonds between unlike species, so NH3 and H2O are hindered too much. In 5678 of our rev-vdW-DF2 calculations of a fragment or a saddle in a layer of another, made after this rule was chosen, the mean rise was 0.52 eV, and 0.80 eV by this rule, whose mean error was 0.50 eV (77% of the rises' mean size). 40% of those layers were of O, CO, Cl or F, and 75% on pure metals. A full layer can jam, since a step's products need their whole size in it, which can give a false lack of growth. Growth can be very sensitive to those sizes: making one residue 7% smaller cut one cycle's a hundredfold, and giving fragments that differ only in H their own sizes, in place of one, moved some onsets by over 200 K, in several functionals alike. The model also assumes that H crowds only H, that bare metal atoms crowd only each other, that a co-reactant's own O, N, halogen, Si, B, Al or Zn species crowd only each other (but for O beside a halide or oxide precursor), and that all the rest crowd each other. In DFT's layers those groups do crowd each other. The assumption stands in for a real layer's defects and for reactions on top of it, so the groups' amounts can add up to more than a real face holds. One further run has a single group. Where a layer was calculated in two cells, and its lone fragment binds more strongly in the wider one than in the narrower, that gain is left out, as is any smaller repulsion."}, "checks_against_measurements": ["This model missed our pass mark against published processes (70% of each outcome right, and temperatures within 50 K, better than guessing their median and 75% in order). So did an earlier version, whose cases guided its changes. It ran at its own doses, on flat faces, and is fitted to no case, but wasn't built blind to any. Growth counted, self-limited or not, at any temperature that the paper tried, unless one foreign solid stayed favoured. The figures are rev-vdW-DF2's. Its new cases are too few for a pass. Of 6 processes that grew the metal, it grew it in 3, but all of those are just old cases with one more dose. In 6 that grew an oxide or a nitride, it grew no metal, but nothing else either. For 7 precursors, its temperatures of decomposition were a mean 219 K from the published ones (42% of the absolute temperature; +162 K with its sign), or 120 K (23%; +40 K) if their carbon can become graphite, against 85 K for guessing their median. Many of the published ones are only upper bounds, and one is disputed. On the old cases, which are no test of the changes, it grew the metal in 19 of the 24 that did (RPBE in 4, and rev-vdW-DF2 in 2 if every adsorbate crowds every other), and wrongly in 3 of the 11 that didn't. It was off by 78 K (16%; +58 K) in 18 lowest reported temperatures of growth, against 47 K for guessing, and by 267 K (50%; +255 K) in 8 of decomposition, or 126 K (24%; +37 K) with graphite, against 86 K. Temperatures outside 50 to 650 °C count as those ends, and without graphite 9 of the 15 precursors didn't decompose below 650 °C. Most of the processes that grew the metal burn the ligands of Ru, Rh or Ir, and none confirms the model's growth from a chloride, or of a silicide or an aluminide.", "The model also missed our pass mark on published processes for Co, Cu, Ni, Pt, W and four nitrides, with no silicide or aluminide among them. They were listed beforehand, but the model was then changed after runs on closely related cycles, and a few weren't calculated. In rev-vdW-DF2 it grew the metal in 13 of 15 that did (7 if every adsorbate crowds every other, and 4 in RPBE), though two of those were only a Cu precursor's own decomposition. The count stayed at 13 until more of nitrogen's steps were added, which made it 14, but that came after these results had been seen, so the gain is no test. It grew the metal in just 2 of 12 more that had been set aside as poorer tests. It grew a conducting nitride in 2 of 10 that did, and only from 450 °C. Of 28 that gave an oxide, another nitride or nothing, it wrongly grew the conductor in 11 (4 with that crowding), and nothing in 14. With O₂ or O₃ as the only co-reactant, all 12 processes of Co, Cu, Ni and W really gave oxides, but it gave the metal in 7. It was off by a mean 122 K (23% of the absolute temperature; +89 K with its sign) in 11 lowest reported temperatures of growth, most of all on the nitrides, against 79 K for guessing their median. In 11 temperatures of decomposition, many only bounds and none on Cu or Ni, it was off by 264 K (51%; +264 K), or 135 K (26%; +84 K) with graphite, against 66 K. Those figures count as 650 °C the 2 that didn't grow below that, and the 7 that didn't decompose (1 with graphite).", "Against the tabulated enthalpies of 26 whole reactions of 12 precursors (halides, carbonyls and RuO₄), for each molecule of precursor, the mean absolute error was 1.57 eV (47% of the mean size) in rev-vdW-DF2, 1.59 (47%) in r²SCAN+rVV10, 1.94 (57%) in optB88-vdW and 1.76 (52%) in RPBE. Every one was too far uphill in every method, so the methods' spread doesn't show this error. VASP repeated three of them in all but RPBE, and was a further 0.05 to 0.36 eV uphill (2% to 13% of the error). In rev-vdW-DF2, 93 differences between them of over 0.3 eV (5.1 on average) were 15% off, and 95% had the right sign. So rev-vdW-DF2 missed our pass mark (0.5 eV and 15%). For 3 that burn two precursors' ligands, the mean absolute error was 5.53 eV (8.9% of the mean size) in rev-vdW-DF2, 4.46 (7.1%) in r²SCAN+rVV10, 5.67 (9.1%) in optB88-vdW and 4.88 (7.8%) in RPBE. So rev-vdW-DF2 missed our pass mark (the same).", "Against 15 barriers of small molecules on Ru, Rh, Ir and NiAl, derived from measurements (three are those of functionals that match molecular beams, one of them RPBE), the mean absolute error was 0.41 eV (46% of the mean size) in rev-vdW-DF2, 0.50 (55%) in r²SCAN+rVV10, 0.35 (39%) in optB88-vdW and 0.16 (18%) in RPBE. On average rev-vdW-DF2 put the 7 from the gas 0.56 eV (77%) too low, the 5 splittings on the surface 0.29 eV (31%) too low and the 3 recombinations 0.28 eV (22%) too high. In rev-vdW-DF2, 29 differences between them of over 0.2 eV (0.87 on average) were 58% off, and 86% had the right sign. So rev-vdW-DF2 missed our pass mark (0.2 eV and 25%, with differences under 50% off and 85% right in sign). RPBE met it. Trends between faces are barely tested. No measured case had a halogen, a precursor or a large ligand, or was on Mo or a silicide.", "Against 9 binding energies of H, O and small molecules on Ru, Rh and Ir, derived from measurements, the mean absolute error was 0.33 eV (29% of the mean size) in rev-vdW-DF2, 0.49 (43%) in r²SCAN+rVV10, 0.33 (29%) in optB88-vdW and 0.29 (25%) in RPBE. In rev-vdW-DF2, all of them were too strong. RPBE's error is mostly that of NH₃ and two alkanes, which it binds too weakly or not at all. In rev-vdW-DF2, 7 differences between them of over 0.2 eV (0.61 on average) were 25% off, and 100% had the right sign. So rev-vdW-DF2 missed our pass mark (0.2 eV and 25%, with differences under 50% off and 85% right in sign). Trends between faces are barely tested. No measured case had a halogen, a precursor or a large ligand, or was on Mo or a compound."], "this_network": {"fragments": 62, "steps": {"with a saddle": 86, "with an estimated top": 3}, "layers": 11}, "how_steps_are_given": "Each functional's list is the reaction energy and the barrier (electronic, in eV), and log10 of the rate constant per second at 200, 300 and 400 °C. All are for the bare face, and count from reactants that lie apart, so crowding changes them. A rate is the constant times each reactant's coverage, and a landing's is for one site at its dose's pressure. The bonds and the prefactor are rev-vdW-DF2's, and the prefactor goes with the electronic barrier at 300 °C. The lists of fastest steps rank only scissions, chosen transfers and desorption, and not additions or most other reverse steps, which may be faster.", "cycle": {"simulation": "rev-vdW-DF2's at 375 °C", "outcome": "self-limited growth", "its last cycle's balance for each Ni atom, to two figures, without traces but with side reactions, which an endless supply of gas can make huge": "Ni(EtCp)2(g) + 26 H2O(g) → Ni(s) + 12 CO2(g) + 2.5 CO(g) + 34 H2(g)", "route": "One closed route along that cycle's net flows, for one unit of Ni. Others run beside it, so its net reaction needn't be the balance.", "net": {"reaction": "Ni(EtCp)2(g) + 28 H2O(g) → Ni(s) + 14 CO2(g) + 37 H2(g)", "electronic energy, and free energy at 200, 300 and 400 °C with each gas at 1 bar, in eV": {"rev-vdW-DF2": [12.64, -4.9, -7.19, -9.58], "r²SCAN+rVV10": [15.92, -1.62, -3.91, -6.3], "optB88-vdW": [11.15, -6.39, -8.68, -11.07], "RPBE": [11.26, -6.28, -8.57, -10.97]}, "agreement": "The functionals agree on the sign at 300 °C, where they differ by up to 4.77 eV, or 67% of its mean size.", "by_other_methods": {"about": "Enthalpy at 298 K, partly from measurement. The gases and the solid's free atoms are in each method, in Gaussians, with rev-vdW-DF2's vibrations. The atoms condense by their elements' measured enthalpies of sublimation (CRC Handbook, 2000), and a compound forms from its elements in rev-vdW-DF2. It has no spin–orbit coupling, whose lowering of a heavy atom would put deposition further downhill. No rate or simulation uses it. Against the tabulated enthalpies of 12 reductions of gaseous halides and oxides by H₂, the mean absolute error was 0.46 eV (20% of the mean size) in ωB97M-V, 0.55 (23%) in ωB97M(2) and 0.35 (15%) in CCSD(T). So ωB97M-V missed our pass mark (0.5 eV and 15%). On the 26 reactions by which the slabs' methods were checked, the mean absolute error was 0.72 eV (21% of the mean size) in ωB97M-V, 0.85 (25%) in ωB97M(2) and 0.32 (9.4%) in CCSD(T). On the 3 that burn ligands, the mean absolute error was 1.68 eV (2.7% of the mean size) in ωB97M-V, 1.68 (2.7%) in ωB97M(2) and 0.32 (2.1%) in CCSD(T) (on the 1 that gave a value). No scored case had Rh or Ir. The double hybrid ωB97M(2) can break down on Ni and Co complexes: it gives 4.0 eV for Ni(CO)4 → Ni + 4 CO, over twice CCSD(T)'s 1.9. No scored case had Co.", "enthalpy_at_25_°C_eV": {"ωB97M-V": 11.65, "ωB97M(2)": 11.49}}}, "doses": [{"dose": "Ni(EtCp)2", "sum": "Ni(EtCp)2(g) → Ni(s) + 14/5 CCHCHCHC* + 24/5 H2(g)", "steps": [{"step": "Ni(EtCp)2(g) → Ni(EtCp)2*", "rev-vdW-DF2": [-2.01, 0.0, 3.7, 3.7, 3.6], "r²SCAN+rVV10": [-1.93, 0.0, 3.7, 3.7, 3.6], "optB88-vdW": [-2.01, 0.0, 3.7, 3.7, 3.6], "RPBE": [0.13, 0.13, -4.0, -3.6, -3.4]}, {"step": "Ni(EtCp)2* → Ni(cyclo[C(CHCH3)CHCHCHCH])(EtCp)* + H*", "rev-vdW-DF2": [-1.76, 0.45, 9.6, 10.2, 10.7], "r²SCAN+rVV10": [-1.85, 0.47, 9.5, 10.1, 10.6], "optB88-vdW": [-1.5, 0.59, 8.2, 9.1, 9.7], "RPBE": [-0.08, 0.79, 6.1, 7.3, 8.2], "bonds_at_the_saddle": "C–H 1.46 Å", "log10_prefactor": 14.2}, {"step": "Ni(cyclo[C(CHCH3)CHCHCHCH])(EtCp)* → Ni(EtCp)* + cyclo[C(CHCH3)CHCHCHCH]*", "rev-vdW-DF2": [-0.31, 8.8, 9.6, 10.2], "r²SCAN+rVV10": [-0.16, 0.47, 7.8, 8.8, 9.5], "optB88-vdW": [-0.51, 0.21, 10.7, 11.1, 11.5], "RPBE": [-1.31, 0.09, 11.9, 12.1, 12.3], "bonds_at_the_saddle": "Ni–C 2.59 Å", "log10_prefactor": 13.0}, {"step": "Ni(EtCp)* → Ni* + (EtCp)*", "note": "Its top is the highest of several saddles.", "rev-vdW-DF2": [0.25, 0.63, 6.3, 7.3, 8.1], "r²SCAN+rVV10": [0.35, 0.67, 5.9, 6.9, 7.7], "optB88-vdW": [0.36, 0.71, 5.4, 6.6, 7.4], "RPBE": [0.85, 1.39, -1.8, 0.6, 2.4], "bonds_at_the_saddle": "Ni–C 2.78 Å", "log10_prefactor": 12.9}, {"step": "(EtCp)* → cyclo[C(CHCH3)CHCHCHCH]* + H*", "rev-vdW-DF2": [-0.3, 0.35, 10.4, 10.8, 11.1], "r²SCAN+rVV10": [-0.27, 0.36, 10.3, 10.7, 11.0], "optB88-vdW": [-0.25, 0.43, 9.5, 10.1, 10.5], "RPBE": [0.04, 0.65, 7.2, 8.2, 8.8], "bonds_at_the_saddle": "C–H 1.45 Å", "log10_prefactor": 13.9}, {"step": "cyclo[C(CHCH3)CHCHCHCH]* → cyclo[C(CHCH2)CHCHCHCH]* + H*", "times": "2", "rev-vdW-DF2": [-0.19, 0.54, 8.6, 9.3, 9.9], "r²SCAN+rVV10": [0.45, 9.5, 10.1, 10.6], "optB88-vdW": [-0.06, 0.68, 7.0, 8.1, 8.8], "RPBE": [0.11, 0.76, 6.2, 7.4, 8.2], "bonds_at_the_saddle": "C–H 1.42 Å", "log10_prefactor": 14.1}, {"step": "cyclo[C(CHCH2)CHCHCHCH]* → cyclo[C(CHCH)CHCHCHCH]* + H*", "times": "2", "rev-vdW-DF2": [-0.01, 0.61, 7.6, 8.6, 9.3], "r²SCAN+rVV10": [-0.03, 0.65, 7.2, 8.2, 8.9], "optB88-vdW": [0.05, 0.68, 6.9, 8.0, 8.7], "RPBE": [0.09, 0.71, 6.6, 7.7, 8.5], "bonds_at_the_saddle": "C–H 1.73 Å", "log10_prefactor": 14.0}, {"step": "cyclo[C(CHCH)CHCHCHCH]* → cyclo[C(CHC)CHCHCHCH]* + H*", "times": "2", "rev-vdW-DF2": [-0.04, 0.58, 8.1, 9.0, 9.6], "r²SCAN+rVV10": [0.05, 0.62, 7.6, 8.6, 9.3], "optB88-vdW": [-0.01, 0.61, 7.7, 8.7, 9.4], "RPBE": [0.02, 0.64, 7.4, 8.4, 9.2], "bonds_at_the_saddle": "C–H 1.77 Å", "log10_prefactor": 14.1}, {"step": "cyclo[C(CHC)CHCHCHCH]* → CHCHCHCHCCHC*", "times": "2", "rev-vdW-DF2": [0.61, 0.86, 4.5, 6.0, 7.1], "r²SCAN+rVV10": [0.55, 0.95, 3.5, 5.2, 6.4], "optB88-vdW": [0.67, 0.94, 3.7, 5.4, 6.5], "RPBE": [0.71, 0.96, 3.5, 5.2, 6.4], "bonds_at_the_saddle": "C–C 2.02 Å", "log10_prefactor": 13.6}, {"step": "CHCHCHCHCCHC* → CCHCHCHCCHC* + H*", "times": "2", "rev-vdW-DF2": [-0.1, 0.5, 8.9, 9.7, 10.3], "r²SCAN+rVV10": [-0.09, 0.49, 8.9, 9.7, 10.3], "optB88-vdW": [-0.1, 0.52, 8.6, 9.5, 10.1], "RPBE": [-0.09, 0.53, 8.5, 9.4, 10.0], "bonds_at_the_saddle": "C–H 1.70 Å", "log10_prefactor": 14.1}, {"step": "CCHCHCHCCHC* → CCHCHCHC* + CHC*", "times": "2", "rev-vdW-DF2": [-0.25, 0.89, 4.8, 6.4, 7.5], "r²SCAN+rVV10": [-0.1, 1.02, 3.4, 5.2, 6.5], "optB88-vdW": [-0.3, 0.86, 5.1, 6.7, 7.7], "RPBE": [-0.55, 0.64, 7.4, 8.5, 9.3], "bonds_at_the_saddle": "C–C 1.98 Å", "log10_prefactor": 14.2}, {"step": "Ni* → Ni(s)", "reaction_energy_eV": {"rev-vdW-DF2": -1.17, "r²SCAN+rVV10": -1.26, "optB88-vdW": -1.11, "RPBE": -1.05}}, {"step": "CHC* + H* → C2H2*", "times": "2/5", "rev-vdW-DF2": [-0.31, 0.82, 5.1, 6.6, 7.7], "r²SCAN+rVV10": [-0.29, 0.84, 4.9, 6.5, 7.6], "optB88-vdW": [-0.34, 0.83, 4.9, 6.5, 7.6], "RPBE": [-0.39, 0.85, 4.8, 6.3, 7.5], "bonds_at_the_saddle": "C–H 1.77 Å", "log10_prefactor": 13.8}, {"step": "C2H2* → 2 CH*", "times": "2/5", "rev-vdW-DF2": [0.32, 1.07, 2.0, 4.0, 5.3], "r²SCAN+rVV10": [0.52, 1.18, 0.8, 2.9, 4.4], "optB88-vdW": [0.28, 1.07, 2.0, 4.0, 5.3], "RPBE": [0.31, 1.09, 1.8, 3.8, 5.2], "bonds_at_the_saddle": "C–C 1.90 Å", "log10_prefactor": 13.3}, {"step": "CH* → C* + H*", "times": "4/5", "rev-vdW-DF2": [0.43, 1.3, 0.7, 3.0, 4.5], "r²SCAN+rVV10": [0.42, 1.27, 1.0, 3.2, 4.7], "optB88-vdW": [0.48, 1.36, 0.1, 2.5, 4.1], "RPBE": [0.58, 1.43, -0.7, 1.8, 3.5], "bonds_at_the_saddle": "C–H 1.73 Å", "log10_prefactor": 14.4}, {"step": "CHC* + C* → CCHC*", "times": "4/5", "rev-vdW-DF2": [-0.23, 1.04, 2.1, 4.0, 5.4], "r²SCAN+rVV10": [-0.21, 0.98, 2.7, 4.5, 5.8], "optB88-vdW": [-0.25, 1.03, 2.1, 4.1, 5.4], "RPBE": [-0.34, 0.99, 2.5, 4.4, 5.7], "bonds_at_the_saddle": "C–C 2.03 Å", "log10_prefactor": 13.1}, {"step": "CCHC* + CHC* → CCHCCHC*", "times": "4/5", "rev-vdW-DF2": [-0.48, 0.99, 2.5, 4.4, 5.7], "r²SCAN+rVV10": [-0.52, 1.02, 2.3, 4.2, 5.5], "optB88-vdW": [-0.52, 0.96, 2.9, 4.7, 6.0], "RPBE": [-0.51, 1.02, 2.2, 4.1, 5.5], "bonds_at_the_saddle": "C–C 2.15 Å", "log10_prefactor": 13.1}, {"step": "CCHCCHC* + H* → CCHCHCHC*", "times": "4/5", "rev-vdW-DF2": [-0.67, 0.56, 7.3, 8.4, 9.1], "r²SCAN+rVV10": [-0.57, 0.55, 7.4, 8.4, 9.2], "optB88-vdW": [-0.84, 0.58, 7.1, 8.2, 8.9], "RPBE": [-1.11, 0.56, 7.3, 8.3, 9.1], "bonds_at_the_saddle": "C–H 1.69 Å", "log10_prefactor": 13.3}, {"step": "2 H* → H2*, with no saddle by assumption", "times": "24/5", "note": "Many starts of H2* fell apart as they relaxed on the learned potential PET-MAD, so the simulation lets it split and rejoin with no saddle, beside any path that has one. DFT didn't test that.", "reaction_energy_eV": {"rev-vdW-DF2": 0.82, "r²SCAN+rVV10": 0.85, "optB88-vdW": 0.79, "RPBE": 0.76}}, {"step": "H2* → H2(g)", "times": "24/5", "rev-vdW-DF2": [0.26, 0.26, 11.8, 12.2, 12.4], "r²SCAN+rVV10": [0.35, 0.35, 10.9, 11.4, 11.7], "optB88-vdW": [0.2, 0.2, 12.5, 12.7, 12.9], "RPBE": [0.0, 0.0, 13.0, 13.1, 13.1], "log10_prefactor": 14.4}]}, {"dose": "H2O", "sum": "14/5 CCHCHCHC* + 28 H2O(g) → 14 CO2(g) + 161/5 H2(g)", "steps": [{"step": "CCHCHCHC* → CCHCCHC* + H*", "times": "14/5", "rev-vdW-DF2": [0.67, 1.23, 1.3, 3.4, 4.8], "r²SCAN+rVV10": [0.57, 1.12, 2.5, 4.3, 5.6], "optB88-vdW": [0.84, 1.42, -0.7, 1.6, 3.3], "RPBE": [1.11, 1.68, -3.4, -0.6, 1.4], "bonds_at_the_saddle": "C–H 1.69 Å", "log10_prefactor": 14.2}, {"step": "CCHCCHC* → CCHC* + CHC*", "times": "14/5", "rev-vdW-DF2": [0.48, 1.47, -1.6, 1.1, 3.0], "r²SCAN+rVV10": [0.52, 1.54, -2.3, 0.5, 2.5], "optB88-vdW": [0.52, 1.48, -1.6, 1.1, 2.9], "RPBE": [0.51, 1.53, -2.2, 0.6, 2.6], "bonds_at_the_saddle": "C–C 2.15 Å", "log10_prefactor": 14.0}, {"step": "CCHC* → CHC* + C*", "times": "14/5", "rev-vdW-DF2": [0.23, 1.26, 0.3, 2.6, 4.2], "r²SCAN+rVV10": [0.21, 1.19, 1.1, 3.3, 4.8], "optB88-vdW": [0.25, 1.28, 0.1, 2.5, 4.1], "RPBE": [0.34, 1.33, -0.3, 2.1, 3.8], "bonds_at_the_saddle": "C–C 2.03 Å", "log10_prefactor": 13.8}, {"step": "H2O(g) → H2O*", "times": "28", "rev-vdW-DF2": [-0.44, 0.0, 5.3, 5.2, 5.2], "r²SCAN+rVV10": [-0.59, 0.0, 5.3, 5.2, 5.2], "optB88-vdW": [-0.46, 0.0, 5.3, 5.2, 5.2], "RPBE": [-0.05, 0.0, 3.5, 3.6, 3.8]}, {"step": "CHC* + H* → C2H2*", "times": "28/5", "values": "as above"}, {"step": "C2H2* → 2 CH*", "times": "28/5", "values": "as above"}, {"step": "2 H* → H2*, with no saddle by assumption", "times": "161/5", "values": "as above"}, {"step": "H2* → H2(g)", "times": "161/5", "values": "as above"}, {"step": "CO2* → CO2(g)", "times": "14", "rev-vdW-DF2": [0.15, 0.15, 12.5, 12.6, 12.7], "r²SCAN+rVV10": [0.22, 0.22, 11.8, 12.0, 12.2], "optB88-vdW": [0.21, 0.21, 11.9, 12.1, 12.3], "RPBE": [-0.08, 0.0, 13.0, 13.1, 13.1], "log10_prefactor": 14.0}, {"step": "HCO* → CO* + H*", "times": "56/5", "rev-vdW-DF2": [-1.26, 0.21, 11.3, 11.7, 11.9], "r²SCAN+rVV10": [-1.22, 0.16, 11.8, 12.1, 12.2], "optB88-vdW": [-1.21, 0.25, 10.9, 11.3, 11.6], "RPBE": [-1.31, 0.22, 11.2, 11.6, 11.8], "bonds_at_the_saddle": "C–H 1.17 Å", "log10_prefactor": 13.5}, {"step": "H2O* + O* → 2 OH*", "times": "28", "rev-vdW-DF2": [-0.25, 0.35, 8.7, 9.2, 9.6], "r²SCAN+rVV10": [-0.7, 0.13, 11.0, 11.1, 11.2], "optB88-vdW": [-0.26, 0.33, 8.9, 9.4, 9.8], "RPBE": [0.01, 0.45, 7.6, 8.3, 8.8], "bonds_at_the_saddle": "O–H 1.65 Å, H–O 1.02 Å", "log10_prefactor": 12.3}, {"step": "OH* → H* + O*", "times": "56", "rev-vdW-DF2": [-0.22, 1.03, 4.0, 5.6, 6.8], "r²SCAN+rVV10": [-0.03, 1.27, 1.5, 3.6, 5.0], "optB88-vdW": [-0.19, 1.09, 3.4, 5.1, 6.3], "RPBE": [-0.18, 1.05, 3.9, 5.5, 6.7], "bonds_at_the_saddle": "O–H 1.32 Å", "log10_prefactor": 14.7}, {"step": "CH* + O* → HCO*", "times": "56/5", "rev-vdW-DF2": [0.52, 1.46, -2.2, 0.5, 2.4], "r²SCAN+rVV10": [0.6, 1.5, -2.7, 0.2, 2.1], "optB88-vdW": [0.49, 1.47, -2.3, 0.4, 2.4], "RPBE": [1.47, -2.3, 0.5, 2.4], "bonds_at_the_saddle": "C–O 1.78 Å", "log10_prefactor": 13.4}, {"step": "C* + O* → CO*", "times": "14/5", "rev-vdW-DF2": [-1.17, 1.65, -4.0, -1.0, 1.2], "r²SCAN+rVV10": [-1.05, 1.74, -5.0, -1.8, 0.5], "optB88-vdW": [-1.19, 1.65, -4.0, -1.0, 1.2], "RPBE": [-1.51, 1.6, -3.4, -0.5, 1.6], "bonds_at_the_saddle": "C–O 1.83 Å", "log10_prefactor": 13.6}, {"step": "CO* + O* → CO2*", "times": "14", "rev-vdW-DF2": [1.13, 1.62, -3.8, -0.8, 1.4], "r²SCAN+rVV10": [1.22, 1.52, -2.7, 0.1, 2.1], "optB88-vdW": [1.07, 1.62, -3.7, -0.7, 1.4], "RPBE": [0.49, 1.59, -3.4, -0.5, 1.6], "bonds_at_the_saddle": "O–C 1.59 Å", "log10_prefactor": 13.5}]}]}, "competing_reactions": {"fastest_steps_of_each_reactant_and_ligand": {"Ni(EtCp)2*": [{"step": "Ni(EtCp)2* → Ni(cyclo[C(CHCH3)CHCHCHCH])(EtCp)* + H*", "values": "as above"}, {"step": "Ni(EtCp)2* + H* → Ni(EtCp)* + EtCpH*", "note": "Its top isn't a converged saddle, but is held where a learned potential's was.", "rev-vdW-DF2": [-1.13, 9.0, 9.7, 10.2], "r²SCAN+rVV10": [-1.09, 0.27, 10.2, 10.7, 11.0], "optB88-vdW": [-1.18, 0.39, 8.9, 9.6, 10.1], "RPBE": [-0.79, 0.63, 6.4, 7.5, 8.3], "log10_prefactor": 13.1}, {"step": "Ni(EtCp)2* → Ni(EtCp)* + (EtCp)*", "note": "Its top isn't a converged saddle, but is held where a learned potential's was.", "rev-vdW-DF2": [-1.78, 0.51, 7.3, 8.1, 8.7], "r²SCAN+rVV10": [-1.74, 0.47, 7.8, 8.5, 9.0], "optB88-vdW": [-1.75, 0.6, 6.3, 7.3, 8.0], "RPBE": [-1.42, 1.02, 1.9, 3.7, 4.9], "log10_prefactor": 12.6}, {"step": "Ni(EtCp)2* → Ni(EtCp)2(g)", "rev-vdW-DF2": [2.01, 2.01, -2.1, 1.6, 4.1], "r²SCAN+rVV10": [1.93, 1.93, -1.3, 2.2, 4.7], "optB88-vdW": [2.01, 2.01, -2.2, 1.5, 4.1], "RPBE": [-0.13, 0.0, 13.0, 13.1, 13.1], "log10_prefactor": 19.2}], "H2O*": [{"step": "H2O* → H2O(g)", "rev-vdW-DF2": [0.44, 0.44, 10.6, 11.2, 11.6], "r²SCAN+rVV10": [0.59, 0.59, 9.0, 9.9, 10.5], "optB88-vdW": [0.46, 0.46, 10.4, 11.0, 11.5], "RPBE": [0.05, 0.05, 13.0, 13.1, 13.1], "log10_prefactor": 15.1}, {"step": "H2O* + O* → 2 OH*", "values": "as above"}, {"step": "H2O* → OH* + H*", "rev-vdW-DF2": [-0.47, 0.92, 4.2, 5.6, 6.5], "r²SCAN+rVV10": [-0.73, 1.0, 3.4, 4.9, 6.0], "optB88-vdW": [-0.45, 0.95, 4.0, 5.4, 6.4], "RPBE": [-0.17, 1.01, 3.3, 4.8, 5.9], "bonds_at_the_saddle": "O–H 1.53 Å", "log10_prefactor": 13.7}], "(EtCp)*": [{"step": "(EtCp)* → cyclo[C(CHCH3)CHCHCHCH]* + H*", "values": "as above"}]}, "the_precursor_alone": {"about": "One dose and purge of the precursor on the clean face at 400 °C, in rev-vdW-DF2's simulation.", "gases_given_off_less_taken_up_per_nm2": {"H2(g)": 8.6, "Ni(EtCp)2(g)": -1.8}, "left_on_each_nm2": {"CCHCHCHC*": 4.9, "CCHCCHC*": 0.082}, "one_of_its_routes": "Ni(EtCp)2(g) → Ni(s) + 14/5 CCHCHCHC* + 24/5 H2(g)", "steps": [{"step": "Ni(EtCp)2(g) → Ni(EtCp)2*", "values": "as above"}, {"step": "Ni(EtCp)2* → Ni(cyclo[C(CHCH3)CHCHCHCH])(EtCp)* + H*", "values": "as above"}, {"step": "Ni(cyclo[C(CHCH3)CHCHCHCH])(EtCp)* → Ni(EtCp)* + cyclo[C(CHCH3)CHCHCHCH]*", "values": "as above"}, {"step": "Ni(EtCp)* → Ni* + (EtCp)*", "values": "as above"}, {"step": "(EtCp)* → cyclo[C(CHCH3)CHCHCHCH]* + H*", "values": "as above"}, {"step": "cyclo[C(CHCH3)CHCHCHCH]* → cyclo[C(CHCH2)CHCHCHCH]* + H*", "times": "2", "values": "as above"}, {"step": "cyclo[C(CHCH2)CHCHCHCH]* → cyclo[C(CHCH)CHCHCHCH]* + H*", "times": "2", "values": "as above"}, {"step": "cyclo[C(CHCH)CHCHCHCH]* → cyclo[C(CHC)CHCHCHCH]* + H*", "times": "2", "values": "as above"}, {"step": "cyclo[C(CHC)CHCHCHCH]* → CHCHCHCHCCHC*", "times": "2", "values": "as above"}, {"step": "CHCHCHCHCCHC* → CCHCHCHCCHC* + H*", "times": "2", "values": "as above"}, {"step": "CCHCHCHCCHC* → CCHCHCHC* + CHC*", "times": "2", "values": "as above"}, {"step": "CHC* → CH* + C*", "times": "2/5", "rev-vdW-DF2": [0.44, 1.3, -0.6, 1.7, 3.4], "r²SCAN+rVV10": [0.66, 1.51, -2.8, -0.1, 1.8], "optB88-vdW": [0.42, 1.31, -0.7, 1.6, 3.3], "RPBE": [0.5, 1.35, -1.1, 1.3, 3.1], "bonds_at_the_saddle": "C–C 1.96 Å", "log10_prefactor": 13.2}, {"step": "CH* → C* + H*", "times": "2/5", "values": "as above"}, {"step": "CHC* + C* → CCHC*", "times": "4/5", "values": "as above"}, {"step": "CCHC* + CHC* → CCHCCHC*", "times": "4/5", "values": "as above"}, {"step": "CCHCCHC* + H* → CCHCHCHC*", "times": "4/5", "values": "as above"}, {"step": "2 H* → H2*, with no saddle by assumption", "times": "24/5", "values": "as above"}, {"step": "H2* → H2(g)", "times": "24/5", "values": "as above"}, {"step": "Ni* → Ni(s)", "values": "as above"}]}, "by_thermodynamics": {"about": "Each reactant's most favourable overall reaction by itself or with the film, whatever its rate, among the calculated solids and this network's gases, by rev-vdW-DF2's free energy at 300 °C.", "Ni(EtCp)2": {"reaction": "Ni(EtCp)2(g) → Ni(s) + 19/2 C(s) + 9/2 CH4(g)", "electronic energy, and free energy at 200, 300 and 400 °C with each gas at 1 bar, in eV": {"rev-vdW-DF2": [-5.77, -7.82, -8.19, -8.54], "r²SCAN+rVV10": [-5.61, -7.66, -8.03, -8.39], "optB88-vdW": [-5.9, -7.95, -8.33, -8.68], "RPBE": [-4.84, -6.89, -7.26, -7.62]}, "agreement": "The functionals agree on the sign at 300 °C, where they differ by up to 1.07 eV, or 13% of its mean size."}, "H2O": "none"}, "decomposition_in_the_gas": {"method": "Single points in Gaussian bases in our DFT code, on PBE0-D3(BJ) structures, for the single steps that a search with the learned potential OrbMol-v2 found likeliest. Saddles have transition-state theory's rates, and bonds that break without one a ceiling, from rejoining at every collision. The rates are for 10 Pa of the vapour in 100 Pa of N2, and are forward ones alone, so less is lost where the products rejoin. Surfaces, chains and routes of several steps aren't counted, and can be far faster. Against 5 measured rates of silanes' and aluminium alkyls' eliminations at high pressure, the rates were off by a mean factor of 18.1 in ωB97M-V, 19.8 in PBE0-D3(BJ) and 86.0 in r²SCAN-D4. As free-energy barriers, in ωB97M-V, 8 differences between them of over 0.2 eV (0.68 on average) were 29% off, and 100% had the right sign. So ωB97M-V missed our pass mark (tenfold, with differences under 50% off and 85% right in sign). No transition metal's rate was checked, nor the slowing at low pressure. These rates aren't in the simulation.", "Ni(EtCp)2": {"fastest_at_400_°C": "Ni(EtCp)2 → NiH(EtCp) + cyclo[C(CHCH3)CHCHCHCH]", "log10 of a ceiling on the calculated channels' forward rate per second at 200, 300 and 400 °C": {"ωB97M-V": [-12.8, -8.1, -4.6], "PBE0-D3(BJ)": [-11.4, -7.0, -3.7], "r²SCAN-D4": [-8.5, -4.0, -0.8], "ωB97M(2)": [-11.2, -6.0, -2.4]}}, "H2O": {"fastest_at_400_°C": "H2O → OH + H", "log10 of a ceiling on the calculated channels' forward rate per second at 200, 300 and 400 °C": {"ωB97M-V": [-45.4, -36.0, -29.4], "PBE0-D3(BJ)": [-44.1, -35.0, -28.5], "r²SCAN-D4": [-44.1, -34.9, -28.5], "ωB97M(2)": [-45.7, -36.3, -29.6], "CCSD(T)": [-45.7, -36.3, -29.6]}}}}, "simulated_growth": {"about": "Simulated every 25 °C. Growth is the metal's atoms a nm² in the last cycle, and counts from 0.15. It's unlimited, as in chemical vapour deposition, if it's over 30 or if a dose of the precursor by itself still deposits over a quarter as much after 200 to 1,900 s of it, on the shared steps, which lack any traps or routes that this cycle's add. That deposit may then still be changing, by tenfold or more. What one reactant deposits otherwise is named at about that share, and etching is a net loss of the metal. Such rates assume an endless supply of gas. Self-limited growth needn't be saturated, since the cycle may clear the residues that stop a reactant by itself. A window is where growth is self-limited, the metal's share of the deposit is within 9 at.% of the film's, the precursor doesn't go on depositing with its residues, and no foreign solid is named. One is named only if it's favoured at the end of every dose (in unlimited growth, of the precursor's), among the elements and the incomplete set of compounds, nearly all binary, that were calculated. The face also has to hold over one atom a nm² of each of its foreign elements, even if only in whole ligands, so a solid may be favoured within a window too. Of several, the one that gains most for each of its atoms is named, though another may be more stable. Where the cycles swing, and no solid passes that test in all of them, one that passes it in over half of them is named. All four functionals put every checked deposition from a halide, a carbonyl or RuO4 too far uphill, by about half of its enthalpy's mean size, so a lack of growth, or etching, may be false even where they agree.", "doubt": "With no Hubbard U, rev-vdW-DF2 forms NiO from its elements with a static energy of -1.50 eV, 40% less in size than r²SCAN+rVV10's -2.51, so it may miss an oxide. The precursor's carbon has no sink in the model's main runs, so any that stays shuts the face, and limits the growth by assumption. A lack of deposition by the precursor alone, or a window's upper end, is therefore no sign that it's stable. In the other limit, if its carbon can also become graphite with no barrier, which may be too easy, the precursor alone first goes on depositing at 350 °C in rev-vdW-DF2. Only bare C atoms and chains become graphite, so any other fragments can jam the face, and delay that by over 100 K. At 300 °C in rev-vdW-DF2; 250 to 275 °C in r²SCAN+rVV10 the cycles don't settle, but swing, and their mean is given. Such swings need the model's uniform layer, and may not be real. Whether rev-vdW-DF2 has a window rests on which adsorbates are assumed to crowd each other.", "rev-vdW-DF2": {"outcomes": {"50 to 300 °C": "no growth of Ni, with solid C favoured", "325 °C": "self-limited growth, with solid C favoured", "350 to 650 °C": "self-limited growth"}, "°C": [100, 150, 200, 250, 300, 350, 400], "Ni in a cycle": [0, 0, 0, 0, 0.04, 1.9, 1.9], "Ni from the precursor alone, with no sink for its carbon": [0, 0, 0, 0, 0, 0, 0], "Ni from the precursor alone, if its residues can form solids, and its carbon graphite, with no barrier": [0, 0, 0, 0, 0, 2.5, 3.4], "where_the_layer_swings_from_cycle_to_cycle_so_that_the_last_ones'_mean_is_given": "300 °C", "C left in broken ligands by its first dose": [21, 21, 20, 25, 25, 25, 25], "at_300_°C_where_the_cycles_give_no_growth": {"left_on_each_nm2": {"O*": 8.0, "CCHCHCHC*": 4.8, "CCHCCHC*": 0.071}}}, "r²SCAN+rVV10": {"outcomes": {"50 to 200 °C": "no growth of Ni, with solid C favoured", "225 °C": "no growth of Ni, with solid NiO favoured", "250 to 275 °C": "no growth of Ni, with solid C favoured", "300 °C": "self-limited growth, with solid C favoured", "325 to 350 °C": "self-limited growth, with solid NiO favoured", "375 to 650 °C": "self-limited growth"}, "°C": [100, 150, 200, 250, 300, 350, 400], "Ni in a cycle": [0, 0, 0, 0, 0.43, 1.8, 1.8], "Ni from the precursor alone, with no sink for its carbon": [0, 0, 0, 0, 0, 0, 0], "Ni from the precursor alone, if its residues can form solids, and its carbon graphite, with no barrier": [0, 0, 0, 0, 0, 2.5, 4.6], "where_the_layer_swings_from_cycle_to_cycle_so_that_the_last_ones'_mean_is_given": "250 to 275 °C", "C left in broken ligands by its first dose": [21, 21, 21, 25, 25, 25, 24], "at_275_°C_where_the_cycles_give_no_growth": {"left_on_each_nm2": {"O*": 7.1, "CCHCHCHC*": 4.6, "CCHCCHC*": 0.22, "C2*": 0.12}}}, "optB88-vdW": {"outcomes": {"50 to 300 °C": "no growth of Ni, with solid C favoured", "325 °C": "self-limited growth, with solid C favoured", "350 to 650 °C": "self-limited growth"}, "°C": [100, 150, 200, 250, 300, 350, 400], "Ni in a cycle": [0, 0, 0, 0, 0, 1.9, 2.0], "Ni from the precursor alone, with no sink for its carbon": [0, 0, 0, 0, 0, 0, 0], "Ni from the precursor alone, if its residues can form solids, and its carbon graphite, with no barrier": [0, 0, 0, 0, 0, 2.5, 2.8], "C left in broken ligands by its first dose": [21, 20, 19, 25, 25, 25, 25], "at_300_°C_where_the_cycles_give_no_growth": {"left_on_each_nm2": {"O*": 9.4, "CCHCHCHC*": 5.0}, "most_limiting_step": "cyclo[C(CHCH3)CHCHCHCH]* → cyclo[C(CHCH3)CHCHCHCH](g), in the dose and purge of Ni(EtCp)2. Its barrier on the bare face is 2.71 eV. Made ten times faster both ways, it raises the growth a few cycles later from 0.0026 to 0.0054, the most of 27 tried that pile up no residue. Over the last 20 of 200 more cycles the mean growth is 0.0054 with that haste, and 0.0026 without."}}, "RPBE": {"outcomes": {"50 to 650 °C": "no growth of Ni"}, "°C": [100, 150, 200, 250, 300, 350, 400], "Ni in a cycle": [0, 0, 0, 0, 0, 0, 0], "Ni from the precursor alone, with no sink for its carbon": [0, 0, 0, 0, 0, 0, 0], "Ni from the precursor alone, if its residues can form solids, and its carbon graphite, with no barrier": [0, 0, 0, 0, 0, 0, 0], "C left in broken ligands by its first dose": [0, 0, 0, 0, 0, 0, 0], "at_400_°C_where_the_cycles_give_no_growth": {"left_on_each_nm2": {"O*": 4.8}, "most_limiting_step": "Ni(EtCp)2* → Ni(cyclo[C(CHCH3)CHCHCHCH])(EtCp)* + H*, in the dose and purge of Ni(EtCp)2. Its barrier on the bare face is 0.79 eV. Made ten times faster both ways, it raises the growth a few cycles later from 1.4e-07 to 1.5e-06, the most of 14 tried that pile up no residue. Over the last 20 of 200 more cycles the mean growth is 1.5e-06 with that haste, and 1.4e-07 without."}}, "rev-vdW-DF2, if every adsorbate crowds every other": {"50 to 575 °C": "no growth of Ni, with solid C favoured", "600 to 650 °C": "no growth of Ni"}}, "one_simulated_cycle": {"about": "Cycle 3 of rev-vdW-DF2's simulation at 375 °C, on each nm². Only the largest amounts are given.", "doses": [{"dose": "Ni(EtCp)2", "gases_given_off_less_taken_up": {"H2(g)": 8.4, "Ni(EtCp)2(g)": -1.9, "H2O(g)": 1.4, "CO2(g)": 1.4, "CO(g)": 0.59}, "left_after_its_purge": {"CCHCHCHC*": 4.9, "O*": 4.6, "CCHCCHC*": 0.083}}, {"dose": "H2O", "gases_given_off_less_taken_up": {"H2(g)": 58, "H2O(g)": -50, "CO2(g)": 21, "CO(g)": 4.2}, "left_after_its_purge": {"O*": 9.4}}]}, "simulated_window_up_to_400_°C": {"rev-vdW-DF2": "350 to 400 °C", "r²SCAN+rVV10": "375 to 400 °C", "optB88-vdW": "350 to 400 °C", "RPBE": "none", "agreement": "The functionals disagree on whether there is one.", "rev-vdW-DF2, if every adsorbate crowds every other": "none", "what the precursor's own deposition leaves of each window if its carbon can also become graphite with no barrier": {"rev-vdW-DF2": "none", "r²SCAN+rVV10": "none", "optB88-vdW": "none"}, "caveat": "Within rev-vdW-DF2's window, a long dose of the precursor by itself favours solid C. It might go on decomposing on that solid, which the model can't show, so a real window may end far lower.", "solids_within_a_cycle": "At 375 °C rev-vdW-DF2 favours solid C after Ni(EtCp)2, by 0.91 eV an atom. The model keeps such atoms on top, for another dose to remove, so a real film may be less pure, or that solid.", "self-limited growth, without the window's other conditions": {"rev-vdW-DF2": "325 to 400 °C", "r²SCAN+rVV10": "300 to 400 °C", "optB88-vdW": "325 to 400 °C", "RPBE": "none"}}}